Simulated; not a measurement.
{"formula": "LaGaOS2", "space_group": "Pbcm", "property": "spin–orbit splittings at the band edges", "method": {"name": "r²SCAN with spin–orbit coupling", "program": "dft", "known_error": "In our tests on 11 semiconductors with no atom heavier than tellurium, r²SCAN's split-off energies were typically 5% under the measured ones (in Carrier and Wei, arXiv:cond-mat/0403409), while its gaps are usually too narrow, and its spin splittings have had only one test against measurement (Sakano et al., arXiv:1205.3005)."}, "notes": ["The bands, and so the gap, were made self-consistent with spin–orbit coupling, with no atom moved.", "The crystal has an inversion, which with time reversal keeps every level twofold, so no band's spins are split.", "Coordinates of k are in the reciprocal axes of the conventional cell.", "The remaining notes are on the crystal's structure and ground state.", "A real form can lie above another if it is made at high pressure or temperature. DFT can also misrank two forms, as r²SCAN puts rutile above anatase, and hcp Co above bcc.", "The gap in r²SCAN is typically 20 to 30% too narrow, by our tests."], "values": {"r²SCAN_gap_without_the_coupling_eV": 2.33, "r²SCAN_gap_with_the_coupling_eV": 2.33, "valence_top_at": "zone-boundary point k = (0.5, 0, 0)", "conduction_bottom_at": "Γ", "valence_spin_splitting_meV": 0, "valence_spin_splitting_coefficient_α_eV_Å": 0, "conduction_spin_splitting_meV": 0, "conduction_spin_splitting_coefficient_α_eV_Å": 0}, "measured": ["Measured: band gap 3.0 eV (diffuse reflectance)."], "structure": {"cell": {"a": 5.79, "b": 11.511, "c": 5.574}, "sites": [["La", "4d", 0.1502, 0.1075, 0.25], ["Ga", "4d", 0.4814, 0.8352, 0.25], ["O", "4c", 0.376, 0.25, 0], ["S", "4d", 0.0998, 0.8452, 0.25], ["S", "4d", 0.3427, 0.5096, 0.25]], "relaxed_in": "r²SCAN", "starting_structure": "a calculated one from the Materials Project"}, "ground_state": {"method": "r²SCAN", "program": "dft", "energy_above_hull_meV_per_atom": 13, "magnetic_order": "none"}, "notes_on_the_results": {"notes": ["Without the coupling, neither edge is a threefold level that lies clear of the other bands, so no split-off energy is given.", "The remaining notes are on the crystal's structure and ground state.", "The crystal lies 13 meV per atom above another structure of this formula, one built by analogy with a form of LaGaOSe₂, in space group Pca2_1."]}, "run_times": {"this_property": ["r²SCAN+SOC single point with band energies (20 atoms, 24 k-points, with a search for the band edges): 15 min on 16 vCPUs (AMD EPYC)."]}}